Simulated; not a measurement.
{"formula": "GaF3", "space_group": "R-3c", "property": "a U for most anions' p and metals' d shells, and the gap", "method": {"name": "ACBN0, starting from the crystal as relaxed in r²SCAN", "program": "Octopus 16.4; Quantum ESPRESSO 7.5", "run_in": "PBEsol+U by ACBN0", "as_run": ["Octopus calculated a U, less its J, for each shell below, from its own orbitals and occupations by ACBN0, self-consistently in PBEsol, without spin or spin–orbit coupling and with no atom moved."], "by_quantity": ["band gap: PBEsol with ACBN0's U's"], "in_general": "ACBN0 gives most anions' p shells and most metals' filled or filling d shells a U, from their Hartree–Fock energy, self-consistently in PBEsol without spin–orbit coupling. Its orbitals aren't orthogonalised, which can change gaps by 1 eV. A magnet starts from its ground state's order, and its orbitals' states aren't searched. On 67 crystals, four magnetic, our tests missed measured gaps by 0.5 eV on average, and by up to 2.4. Octopus calculates the U's and the bands, and Quantum ESPRESSO checks the gap with the same U's. Our own scripts read the gaps from them."}, "notes": ["Octopus calculated a U, less its J, for each shell below, from its own orbitals and occupations by ACBN0, self-consistently in PBEsol, without spin or spin–orbit coupling and with no atom moved.", "Hubbard U: Ga 3d 12.35 and F 2p 11.47 eV. No other shell gets one. A state counts towards a U by its share on that shell, so the U is smaller, often by half, where the shell's band mixes with another.", "The band edges were sought on the k-mesh, and at the ground state's own edges and nearest valleys."], "structure": {"cell": {"a": 4.937, "c": 13.103}, "sites": [["Ga", "6b", 0, 0, 0], ["F", "18e", 0.3807, 0, 0.25]], "relaxed_in": "r²SCAN", "starting_structure": "a measured one from the Crystallography Open Database"}, "values": {"band_gap_by_ACBN0_in_eV": 9.49, "mean_U_of_the_most_electronegative_anion's_p_shell_by_ACBN0_in_eV": 11.5}, "notes_on_the_results": {"notes": ["Band gap: those U's give 9.49 eV (Quantum ESPRESSO, which checks it, gives 9.53 eV). It is indirect, and the least direct one is 9.59 eV. In plain PBEsol, on the same structure, the gap is 5.18 eV."]}, "run_times": {"this_calculation": ["Octopus, PBEsol ACBN0 self-consistent DFT+U ground state with a second run without U (8 atoms, 4×4×4 k-mesh, 30×32×30 real-space grid): 7.6 min on 16 vCPUs (AMD EPYC)."]}}